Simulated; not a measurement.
{"fragment": "CH3O", "formula": "CH3O", "covered_by": "(EtCp)*, 3 in the cell, or 1.7 a nm²", "abbreviations": {"EtCp": "ethylcyclopentadienyl, C7H9"}, "face": "Rh(211)", "about": "Part of a network of reactions for the thermal atomic layer deposition of Rh on itself. The slab was cut from the crystal at rev-vdW-DF2's lattice (a = 3.811 Å), and is 8.4 Å thick, with its lowest 50% of atoms held. It has (111) terraces three atoms wide, between (100) steps. In rev-vdW-DF2's tests of this slab with Cl, CO and an adatom, a finer k-mesh than the energies' moved an energy of adsorption by up to 0.02 eV (1.3%), a wider cell (where the site was the same) by 0.006 eV (0.4%), and more held layers by 0.03 eV (1.7%), where the percentages are of those energies' mean size. The clean slab has no moment in rev-vdW-DF2, but r²SCAN+rVV10 has a magnetic state that is 2 meV an atom lower, which isn't used.", "method": "Plane-wave PAW DFT in our DFT code. rev-vdW-DF2 made the structures and vibrations, from starts that learned potentials proposed, and r²SCAN+rVV10, optB88-vdW and RPBE are single points on those structures. optB88-vdW is close kin to rev-vdW-DF2, so their agreement shows little. RPBE has no dispersion, so it binds large fragments too weakly, to the slab and to each other. A star marks what is adsorbed. Energies are electronic, with no zero-point energy unless they say so. PET-MAD ran with D3 dispersion. The slab is Rh120, with its lowest 60 atoms held, in a cell of 1.78 nm² by 25 Å, with a dipole correction. Its k-mesh is 2×2 shifted for structures and 2×2 shifted for energies, which are extrapolated from a Gaussian smearing of 0.2 eV. Each energy had a search for lower electronic states. rev-vdW-DF2's also tested for a magnet, and the other methods have spin only where it found one. In a bond or a structure the slab's atoms are marked (s) and the layer's (l), and z is from the slab's highest atom under the layer alone. Atoms count as bonded within 1.22 times the sum of their covalent radii plus 0.1 Å, and hollows of different stacking aren't told apart. Wavenumbers are with the slab held still, so by the reduced mass the stretch of a bond to one of its atoms is too low, by up to about half where that atom is much the lighter. The layer is held still too, so the stretch of a heavy atom's bond to one of its light atoms can be several times too low. The layer's copies are spectators, and whatever the equation names is added to them. Every structure has that same count, which stay whole on the slab but are arranged anew, and its energy is taken against the layer alone, as its own search arranged it, which needn't be the lowest way. What is added can squeeze the spectators into the rest of a small cell, which can cost more than on a wide face at this coverage. Only a metal atom that is added, bare or in a complex, may bond to spectators, and not if one of its ligands is their like. Any other bond to one counts as another species, and so as another step. Whether such a layer would form, or last at a process's temperature, isn't tested here.", "the_layer_alone_in_rev-vdW-DF2": {"copies_by_their_bonds": {"C to 1 Rh (×5)": 3}}, "known_errors": ["Against 9 binding energies of H, O and small molecules on Ru, Rh and Ir, derived from measurements, the mean absolute error was 0.33 eV (29% of the mean size) in rev-vdW-DF2, 0.49 (43%) in r²SCAN+rVV10, 0.33 (29%) in optB88-vdW and 0.29 (25%) in RPBE. In rev-vdW-DF2, all of them were too strong. RPBE's error is mostly that of NH₃ and two alkanes, which it binds too weakly or not at all. In rev-vdW-DF2, 7 differences between them of over 0.2 eV (0.61 on average) were 25% off, and 100% had the right sign. So rev-vdW-DF2 missed our pass mark (0.2 eV and 25%, with differences under 50% off and 85% right in sign). Trends between faces are barely tested. No measured case had a halogen, a precursor or a large ligand, or was on Mo or a compound.", "That check is of clean faces. Among spectators only two values were checked, water's binding among O on Ru and CO's barrier to burning among O on Rh (with 0.44 of a layer, against the measured 0.5), and the mean absolute error was 0.18 eV (20% of the mean size) in rev-vdW-DF2, 0.33 (37%) in r²SCAN+rVV10, 0.18 (21%) in optB88-vdW and 0.27 (30%) in RPBE. These are too few for a pass.", "A lower arrangement may exist. A fragment that is no step's reactant has seldom had such a start.", "Of 161 random states and tops on covered faces, a search twice as long from another seed found one lower by over 0.1 eV for 29 (18%), by 1.12 eV at most, and only a higher one for 25. It found one for 1 of the 2 that had none.", "In 14 random cases with no spin in the narrower cells, VASP's r²SCAN+rVV10 gave the saddles' heights over their two ends within 0.008 eV of this program's on average (1.0% of their mean size), and 0.04 eV at worst."], "search": "The learned potential PET-MAD relaxed 66 starts, and then 32 changes to the lowest. Some were set aside, as a spectator broke up (4 starts); it bonded to a spectator (2 starts); it broke up (2 starts). Another learned potential relaxed the lowest again. DFT relaxed 4 of the proposed structures.", "reaction": "CH4(g) + H2O(g) → CH3O* + 1.5 H2(g)", "its_energy_eV": {"covered": {"rev-vdW-DF2": 0.41, "r²SCAN+rVV10": 0.38, "optB88-vdW": 0.3, "RPBE": 1.18, "range": "0.88 eV, 155% of their mean size (0.11 eV without RPBE)", "signs": "agree"}, "clean": {"rev-vdW-DF2": 0.4, "r²SCAN+rVV10": 0.38, "optB88-vdW": 0.31, "RPBE": 1.11}}, "rise_from_the_clean_face_eV": {"rev-vdW-DF2": 0.01, "r²SCAN+rVV10": 0.01, "optB88-vdW": -0.01, "RPBE": 0.07, "range": "0.08 eV, of values near zero (0.02 eV without RPBE)", "signs": "too near zero to tell"}, "in_rev-vdW-DF2": {"bonded": "O to 2 Rh", "bonded_on_the_clean_face": "O to 2 Rh", "bonds_to_the_slab_Å": {"O5–Rh(s)": [2.07, 2.07]}, "own_bonds_Å": {"C1–H2": 1.1, "C1–H3": 1.1, "C1–H4": 1.11, "C1–O5": 1.43}, "bader_charge_e": -0.45, "bader_charges_e": {"C1": 0.48, "H2": 0.01, "H3": 0.0, "H4": 0.02, "O5": -0.96}, "work_function_eV": {"the_layer_alone": 3.95, "with_it": 3.92}, "wavenumbers_cm-1": "78 126 154 217 325 356 976 1119 1123 1395 1414 1422 2863 2932 2956", "to_the_nearest_spectators_Å": ["H2–H(l) 2.68", "H3–H(l) 3.28", "H3–H(l) 3.89"], "structure_Å": "C1 0.00 0.00 2.22; H2 0.24 -0.88 2.84; H3 -0.15 0.88 2.87; H4 0.84 0.20 1.52; O5 -1.21 -0.26 1.51; Rh(s) -1.28 -1.66 -0.02; Rh(s) -1.82 0.98 -0.03; H(l) 2.38 -2.13 1.82; H(l) -1.58 3.82 2.61; H(l) 0.74 4.45 1.59"}, "notes": ["Some of the clean face's values are from a cell of another width."], "run_times": ["a search for a fragment's layers with the learned potential PET-MAD (280 atoms): 9,642 s on 16 vCPUs (AMD EPYC).", "anneals by molecular dynamics, and relaxations with a learned potential, and not DFT (168 atoms): 119 s on one shared H100.", "relaxations with a learned potential, and not DFT, 2 runs (168 to 173 atoms): 2 s each on one shared H100.", "rev-vdW-DF2 relaxation of a slab in our DFT code, 8 runs (168 to 173 atoms): 360 to 2,866 s each on 16 vCPUs (AMD EPYC, Intel Xeon).", "rev-vdW-DF2 single point on a slab in our DFT code, with a search for lower electronic states, 4 runs (168 to 173 atoms): 90 to 1,169 s each on 16 vCPUs (AMD EPYC, Intel Xeon).", "a search for a fragment's poses with the learned potential PET-MAD (125 atoms): 262 s on 16 vCPUs (Intel Xeon).", "a search for a fragment's poses among spectators with the learned potential PET-MAD (173 atoms): 911 s on 16 vCPUs (Intel Xeon).", "r²SCAN+rVV10 single point on a slab in our DFT code, with a search for lower electronic states, 2 runs (168 to 173 atoms): 380 to 410 s each on 16 vCPUs (Intel Xeon).", "optB88-vdW single point on a slab in our DFT code, with a search for lower electronic states, 2 runs (168 to 173 atoms): 128 to 132 s each on 16 vCPUs (AMD EPYC, Intel Xeon).", "RPBE single point on a slab in our DFT code, with a search for lower electronic states, 2 runs (168 to 173 atoms): 127 to 163 s each on 16 vCPUs (Intel Xeon).", "rev-vdW-DF2 force constants of an adsorbate by finite differences in our DFT code (173 atoms): 3,711 s on 16 vCPUs (Intel Xeon)."]}